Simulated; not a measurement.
{"formula": "C9H7NO2", "space_group": "P2_1", "property": "relaxed structure and formation energy", "method": {"name": "r²SCAN+rVV10", "program": "dft", "known_error": "On molecular and organic crystals with hydrogen in our tests, none with a Hubbard U, it put 14 formation energies 0.1 eV per atom below their measured enthalpies, and made volumes 5% too small, on average. Its competing phases and elements may have used any of our builds. Put on one zero, their energies agreed within 0.13 meV per atom in nine of ten, but about one magnetic run in fifty ended in another state."}, "notes": ["The hull is built from a list of measured and predicted phases of these elements, in the same method. Most of those were relaxed by a learned potential and then loosely by DFT, which in a few left the potential's cell as it was.", "The formation energy leaves out zero-point energy, which matters with so much hydrogen.", "The cohesive energy is relative to free atoms, and not to free molecules.", "An organic compound can lie far above the hull and still keep, since its bonds change only over high barriers.", "The groups are judged by their atoms' distances, and leave out bonds to metals.", "A label such as C1 counts that element's sites, in the structure's order.", "The formation energy is relative to graphite, H₂ molecules, O₂ molecules and N₂ molecules.", "Our list of phases has no other structure of this formula, so none was compared.", "In a crystal of molecules, the gap in r²SCAN+rVV10 was typically 35 to 45% narrower than by G₀W₀ in our tests."], "caution": "Some of these results are doubtful; see the notes after them.", "structure": {"cell": {"a": 3.738, "b": 7.856, "c": 12.067, "beta": 96}, "sites": [["C", "2a", -0.0073, 0, 0.2151], ["C", "2a", -0.0139, 0.101, 0.3103], ["C", "2a", 0.1402, 0.5368, 0.5934], ["C", "2a", 0.1308, 0.3348, 0.7789], ["C", "2a", 0.1673, 0.1985, 0.8641], ["C", "2a", 0.2669, 0.37, 0.5884], ["C", "2a", 0.26, 0.2713, 0.6827], ["C", "2a", 0.3918, 0.0955, 0.7062], ["C", "2a", 0.445, 0.9102, 0.8774], ["H", "2a", 0.0874, 0.0487, 0.1392], ["H", "2a", 0.0812, 0.2316, 0.3102], ["H", "2a", 0.1447, 0.6172, 0.5207], ["H", "2a", 0.2239, 0.8512, 0.9152], ["H", "2a", 0.3715, 0.3232, 0.5138], ["H", "2a", 0.3454, 0.4443, 0.0567], ["H", "2a", 0.4485, 0.3216, 0.1801], ["O", "2a", 0.0812, 0.1979, 0.9586], ["O", "2a", 0.462, 0.4982, 0.3531], ["N", "2a", 0.3254, 0.0609, 0.8155]], "relaxed_in": "r²SCAN+rVV10", "before_relaxation": {"source": "a measured one from the Crystallography Open Database", "space_group": "P2_1", "cell": {"a": 4.023, "b": 7.948, "c": 12.445, "beta": 92.8}, "sites": [["C", "2a", 0.0041, 0, 0.2171], ["C", "2a", 0.0039, 0.0957, 0.311], ["C", "2a", 0.1285, 0.5318, 0.5954], ["C", "2a", 0.133, 0.34, 0.7798], ["C", "2a", 0.1757, 0.2072, 0.8639], ["C", "2a", 0.2712, 0.3727, 0.5924], ["C", "2a", 0.272, 0.2754, 0.686], ["C", "2a", 0.4049, 0.1046, 0.7108], ["C", "2a", 0.4494, 0.9221, 0.8783], ["H", "2a", 0.0927, 0.0418, 0.1548], ["H", "2a", 0.0932, 0.2036, 0.3115], ["H", "2a", 0.1209, 0.5977, 0.5335], ["H", "2a", 0.269, 0.8792, 0.918], ["H", "2a", 0.363, 0.3323, 0.5303], ["H", "2a", 0.3673, 0.4504, 0.0728], ["H", "2a", 0.4813, 0.3379, 0.1712], ["O", "2a", 0.0863, 0.2119, 0.9579], ["O", "2a", 0.4457, 0.5083, 0.3471], ["N", "2a", 0.3392, 0.0729, 0.8185]]}}, "values": {"formation_energy_eV_per_atom": -0.228, "energy_above_hull_meV_per_atom": 189, "cohesive_energy_eV_per_atom": 5.29, "band_gap_eV": 2.88, "gap_is_direct": true, "least_direct_gap_eV": 2.88, "density_g_per_cm3": 1.52, "volume_Å3_per_atom": 9.27, "magnetic_order": "none", "covalent_groups_of_non_metals_per_formula_unit": {"C9H7NO2": 1}, "dimensions_of_bonding": 0, "is_polar": true, "nearest_neighbours_Å": {"C–H": 1.08, "C–O": 1.22, "C–C": 1.38, "C–N": 1.39}, "neighbours": {"C1, C2, C3 and C6": "1 H at 1.08 to 1.09 Å and 2 C at 1.38 to 1.40 Å (C–C–C 117 to 121°)", "C4 and C7": "3 C at 1.38 to 1.48 Å", "C5 and C8": "1 O at 1.22 Å, 1 N at 1.39 Å and 1 C at 1.48 Å", "C9": "3 H at 1.09 Å and 1 N at 1.45 Å", "H1, H2, H3, H4, H5, H6 and H7": "1 C at 1.08 to 1.09 Å", "O1 and O2": "1 C at 1.22 Å", "N": "3 C (2 at 1.39 and 1 at 1.45 Å)"}, "lowest_mixture_of_other_formulas": [{"formula": "C", "share_of_atoms": 0.474}, {"formula": "NH3·H2O", "space_group": "Pbca", "share_of_atoms": 0.368, "formation_energy_eV_per_atom": -0.675}, {"formula": "H2O", "space_group": "R-3", "share_of_atoms": 0.158, "formation_energy_eV_per_atom": -1.067, "structure_is_from": "the Materials Project"}], "energy_above_that_mixture_meV_per_atom": 189}, "measured": ["Measured at 294 K: a = 4.023 Å, b = 7.948 Å, c = 12.445 Å and β = 92.80° (Liang and Li, Acta Crystallographica E, 2006; COD 2210687). The relaxed volume is 11.3% smaller. In the measured cell, the relaxed fractional coordinates put every atom but H within 0.12 Å of its measured place, and every H within 0.28 Å. A measured place of H is often rough, above all where it was found with X-rays, which hardly see H and put it too near the atom that it is bonded to.", "Measured: volume 10.46 Å³/atom (294 K, diffraction)."], "notes_on_the_results": {"notes": ["DFT reaches this structure both by itself and after a learned potential has taken the relaxation's first steps. No distortion of lower symmetry was looked for, except any that an order of spins or orbitals brings, so the crystal may be unstable against one.", "Its volume ends 11% smaller and its cell's a ends 7% shorter than in the measured structure from which it began. The calculation leaves out thermal and zero-point expansion.", "The strongest bonds, judged by their lengths, form separate C₉H₇O₂N groups, and the shortest contact between those is H–H at 2.30 Å. Between atoms other than H it is C–O at 3.02 Å.", "No moments survive from a start with parallel spins.", "The band gap is direct, at a point near k = (0, 0.34, 0.41). The conduction bands are as low at the zone-boundary point k = (0, 0.5, 0), to within 0.01 eV. Here k is in the reciprocal axes of the conventional cell."]}, "run_times": {"relaxation_and_ground_state": ["The learned potential PET-MAD, first guess at the structure, which DFT may not use (38 atoms): 25 s on 4 vCPUs (Intel Xeon).", "r²SCAN+rVV10 single point, 2 runs (38 atoms, 24 k-points, spin-polarised): 15 to 17 s each on 16 vCPUs (Intel Xeon).", "r²SCAN+rVV10 relaxation, 5 runs (38 atoms): from 13 s (16 k-points, 9 steps) to 24 s (120 k-points, 2 steps) on 16 vCPUs, summing to 90 s.", "r²SCAN+rVV10 single point with band energies, 2 runs (38 atoms, 24 k-points): 18 s (bands at 21 k-points) and 35 s (bands at 89 k-points) on 16 vCPUs (Intel Xeon).", "Together these used 48 vCPU-minutes."]}}